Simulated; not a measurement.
{"formula": "Sr2MgIr4Ga3", "space_group": "P-4m2", "property": "Bader charges", "method": {"name": "r²SCAN, with Bader's analysis of the density", "program": "our DFT code", "known_error": "In our tests on over 100 crystals, our DFT code's and VASP's mean charges of an element differed by 0.01 e in the median, and by about 0.3 e at most, in perchlorates, where our DFT code's match a calculation with all the electrons."}, "notes": ["Sites are numbered by element in the order of the structure's list, and are given only where an element's atoms differ by 0.05 e or more.", "A Bader charge is not an oxidation state: in a salt it's usually smaller, and in an alloy it also counts how the atoms share the space.", "Our own script averages the atoms' charges, and gives any maximum of the density on a bond between two like atoms of a non-metal or metalloid to those atoms.", "Electrons between the atoms, as in an electride, count as an atom's unless the density has a maximum there.", "The values leave out spin–orbit coupling."], "values": {"mean_charges_e": {"Sr": 1.4, "Mg": 1.54, "Ir": -1.39, "Ga": 0.41}, "charges_of_unlike_sites_e": {"Ir1": -0.96, "Ir2": -0.96, "Ir3": -1.83, "Ga1": 0.3, "Ga2": 0.46}, "mean_basin_volumes_Å3": {"Sr": 17.4, "Mg": 5.9, "Ir": 27.0, "Ga": 14.6}}, "structure": {"cell": {"a": 4.289, "c": 10.465}, "sites": [["Sr", "2g", 0, 0.5, 0.2589], ["Mg", "1a", 0, 0, 0], ["Ir", "1c", 0.5, 0.5, 0.5], ["Ir", "1d", 0, 0, 0.5], ["Ir", "2g", 0, 0.5, 0.8635], ["Ga", "1b", 0.5, 0.5, 0], ["Ga", "2g", 0, 0.5, 0.6221]], "relaxed_in": "r²SCAN", "starting_structure": "a calculated one from the Alexandria database"}, "ground_state": {"method": "r²SCAN", "program": "our DFT code", "energy_above_hull_meV_per_atom": 41, "magnetic_order": "none"}, "run_times": {"this_property": ["Our DFT code, r²SCAN single point with Bader charges (10 atoms, 432 k-points): 40 s on 4 vCPUs (AMD EPYC)."]}}